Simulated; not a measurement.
{"material": "amorphous Ta₅₇Ga₃₁Hf₁₂ oxide", "family": "optical oxide films and glasses", "design": {"base": "Ta", "second": "Hf", "second_percent": 12, "third": "Ga", "third_percent": 31, "fourth": null, "fourth_percent": 0}, "nominal_atomic_percent": {"Ga": 9.9, "Hf": 3.83, "O": 68.05, "Ta": 18.21}, "method": "The learned potential PET-MAD-S 1.6 cooled 6 melts of about 100 atoms (starting temperature 3900 to 4400 K) at 87 to 97 K/ps, with its pressure corrected to DFT's, to 45% of their starting temperature, and then to 300 K in a few ps. r²SCAN+rVV10 then relaxed each glass's atoms and volume at 0 K. Springs kept the hot anions from pairing. So fast a quench leaves more disorder than a real glass has, and the composition may really crystallise or unmix. VASP then calculated the cells in r²SCAN+rVV10 at one k-point, without spin. A cell counts as relaxed if no force is over 0.15 eV/Å. A learned potential proposes how the ions follow a strain or a field, and directions in which it slides are pinned. That can leave one cell's modulus a fifth too high. The moduli are Voigt's averages, an upper bound. Neighbours are counted within 1.32 times the cation's usual distance to its three nearest anions, and their means are over the cations. The mean bond length averages each kind of bond's median. The formation energy is from the elements' crystals and molecules, whose runs had their own cutoff and k-meshes, with no correction. The electrons' responses are plain r²SCAN's. The spectrum is of independent electrons on a finer mesh, with the empty bands raised by HSE06's shift. Tauc's line is fitted where α is 30,000 to 200,000 per cm, and no gap is given where it ends well below the cells' lowest transitions. The index is at 633 nm, from ε∞ in a finite field, with that spectrum's dispersion.", "check_against_measurements": {"summary": "Against measurements on dense films and bulk glasses of oxides and oxynitrides, this method's mean error, and its root-mean-square error in a change, were: density 1% low and 5% (45 cases); Young's modulus 18% low and 21% (29 cases); index 1% high and 3% (34 cases); dielectric constant κ 3% low and 37% (76 cases); Tauc gap 13% low and 23% (31 cases, and 1 with no value). Over amorphous materials of all sorts, they were 1% high and 2% for 50 bond lengths, and 1% high and 13% for 53 coordination numbers. No formation energy or thermal conductivity was compared.", "properties": {"density": {"bar": "met", "least_change_taken_as_resolved": "12%"}, "Young's modulus": {"bar": "missed, with an error in a change of 21% (23% among films), against a bar of 11% and 64% for predicting no change", "least_change_taken_as_resolved": "26%"}, "refractive index": {"bar": "missed, with an error in a change of 4.1% among films, against a bar of 3.5% and 19% for predicting no change", "least_change_taken_as_resolved": "7%"}, "dielectric constant κ": {"bar": "missed, with an error in a change of 37% (45% among films), against a bar of 15% and 90% for predicting no change", "least_change_taken_as_resolved": "57%"}, "Tauc gap": {"bar": "missed, with an error in a change of 23%, against a bar of 9% and 39% for predicting no change", "least_change_taken_as_resolved": "26%"}, "mean bond length": {"bar": "missed, with an error in a change of 2.7% among films, against a bar of 2% and 22% for predicting no change", "least_change_taken_as_resolved": "4%"}, "mean coordination number": {"bar": "missed, with an error in a change of 13% (15% among films), against a bar of 10% and 69% for predicting no change", "least_change_taken_as_resolved": "17%"}}}, "density_g_per_cm3": {"mean": 7.2, "standard_error": 0.074, "cells": 6}, "youngs_modulus_gpa": {"mean": 99.581, "standard_error": 4.178, "cells": 6}, "refractive_index": {"mean": 2.011, "standard_error": 0.004, "cells": 4}, "static_dielectric_constant": {"mean": 14.449, "standard_error": 0.179, "cells": 4}, "tauc_gap_ev": {"mean": 4.942, "standard_error": 0.045, "cells": 4}, "mean_coordination": {"mean": 5.419, "standard_error": 0.061, "cells": 6}, "mean_bond_length_angstrom": {"mean": 1.967, "standard_error": 0.006, "cells": 6}, "formation_energy_ev_per_atom": {"mean": -2.836, "standard_error": 0.013, "cells": 6}, "reuss_lower_bound_on_youngs_modulus_gpa": 89.423, "neighbours": {"Ga": {"O": {"number": 4.593, "median_distance_angstrom": 1.891}}, "Hf": {"O": {"number": 6.043, "median_distance_angstrom": 2.092}}, "O": {"Ga": {"number": 0.666, "median_distance_angstrom": 1.891}, "Hf": {"number": 0.342, "median_distance_angstrom": 2.092}, "Ta": {"number": 1.536, "median_distance_angstrom": 1.971}}, "Ta": {"O": {"number": 5.734, "median_distance_angstrom": 1.971}}}, "spectrum": {"note": "Near and below the gap it includes the defect states that so fast a quench leaves.", "photon_energy_ev": [3.9, 4.4, 4.9, 5.4, 5.9, 6.4, 6.9, 7.4, 7.9], "epsilon_2": [0.0, 0.0, 0.03, 0.491, 1.957, 3.609, 4.711, 4.966, 4.672]}, "notes_on_the_results": {"remarks": ["HSE06's highest filled and lowest empty levels at Γ, which may be a defect's, lie 4.71, 5.17, 4.89, 4.66 eV apart in the cells. It puts the six levels on each side of the gap 1.10 eV further apart, on average, than r²SCAN does.", "Tauc's line is fitted to the cells' mean r²SCAN spectrum of independent electrons, raised by that much, where α is 30,000 to 200,000 cm⁻¹. α first reaches 10,000 cm⁻¹ at 5.05 eV and 100,000 cm⁻¹ at 5.60 eV.", "The cells' own indices are 2.006, 2.015, 2.001, 2.020, and those cells' mean density is 7.084 g/cm³."]}, "run_times": ["melt and quench on the learned potential PET-MAD-S 1.6, 2 runs (100 atoms): 7,880 to 9,189 s each on 4 vCPUs (AMD EPYC).", "r²SCAN+rVV10 relaxation in VASP, 6 runs (97 to 101 atoms): 719 to 5,386 s each on 16 vCPUs (AMD EPYC, Intel Xeon).", "r²SCAN response to a field in VASP, 4 runs (97 to 100 atoms): 1,917 to 2,925 s each on 16 vCPUs (AMD EPYC, Intel Xeon).", "r²SCAN+rVV10 force constants in VASP, 4 runs (97 to 100 atoms): 1,024 to 1,489 s each on 16 vCPUs (AMD EPYC, Intel Xeon).", "r²SCAN+rVV10 elastic constants in VASP, 6 runs (97 to 101 atoms): 1,831 to 3,089 s each on 16 vCPUs (AMD EPYC, Intel Xeon).", "HSE06 levels in VASP, 4 runs (97 to 100 atoms): 267 to 425 s each on 16 vCPUs (AMD EPYC, Intel Xeon).", "r²SCAN optical spectrum in VASP, 4 runs (97 to 100 atoms): 642 to 1,072 s each on 16 vCPUs (AMD EPYC, Intel Xeon).", "melt and quench on the learned potential PET-MAD-S 1.6 (with VASP's single points, to correct its pressure), 4 runs (97 to 101 atoms): 6,097 to 8,387 s each on 4 vCPUs (AMD EPYC, Intel Xeon).", "r²SCAN response to a field in VASP (again, by damped steps, as the Born charges had missed their sum rule) (97 atoms): 3,124 s on 16 vCPUs (AMD EPYC)."]}